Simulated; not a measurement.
{"formula": "Co8Rh", "space_group": "I4/mmm", "property": "magnetic moments under pressure", "method": {"name": "r²SCAN, from cells of slightly less and more volume with the shape and atoms relaxed, at 0 K", "program": "dft", "known_error": "In our tests of r²SCAN on three strongly magnetic metals, the net moment's fall with pressure was within 12% of the measured one in two of them, but three times too small in YFe₂, and in 29 crystals whose d ln m/d ln V was 1 or more, another meta-GGA found no magnetic order in half, and typically differed by a factor of two in the rest."}, "notes": ["The remaining notes are on the crystal's structure and ground state.", "r²SCAN puts the magnetic metals Cr, Fe and Co too low in energy beside many of their compounds, so one that has been made can seem unstable, most of all where that element is among its competing phases.", "r²SCAN can give a metal moments that are too large, or that the real one lacks, and can choose the wrong order."], "caution": "The crystal's structure or ground state is in some doubt; see the notes after the results.", "structure": {"cell": {"a": 7.568, "c": 3.547}, "sites": [["Co", "8h", 0.3298, 0.3298, 0], ["Co", "8i", 0.3368, 0, 0], ["Rh", "2a", 0, 0, 0]], "relaxed_in": "r²SCAN", "starting_structure": "a calculated one from the Alexandria database"}, "values": {"log_moment_slope_with_log_volume": 0.48, "hydrostatic_bulk_modulus_GPa": 205}, "ground_state": {"method": "r²SCAN", "program": "dft", "energy_above_hull_meV_per_atom": 16, "magnetic_order": "ferromagnetic"}, "notes_on_the_results": {"notes": ["With 2% less and more volume (steps of 0.02 in ln V), and the shape and atoms relaxed, in the same magnetic order, the pressure changes by +4.30 and −3.91 GPa, which is a bulk modulus of 205 GPa. Each 1% of volume changes a by 0.32% and c by 0.36%.", "The integral of the spin density's size, which is 1.99 μB per atom, changes by −0.93% when squeezed and by +0.99% when stretched, so d ln m/d ln V is 0.48. The net moment changes by −0.150 and +0.158 μB per formula unit.", "The remaining notes are on the crystal's structure and ground state.", "The ground state leaves out spin–orbit coupling, which is strong on Rh, and can change or remove the moments, and with them the order and any gap."]}, "run_times": {"this_property": ["r²SCAN relaxation in a fixed cell, 7 runs (9 atoms, 1,029 k-points, spin-polarised): from 17 s (1 step) to 28 s (3 steps) on 16 vCPUs (Intel Xeon), summing to 2.8 min."]}}